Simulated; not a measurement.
{"formula": "C14H12Br2N2Pb", "space_group": "C2/c", "property": "electric field gradients and quadrupole couplings", "method": {"name": "r²SCAN+rVV10", "program": "dft", "known_error": "In our tests on 74 crystals, 83 quadrupole couplings of various elements lay typically 10% from the measured ones, and within 25% four times in five, though small ones can be far off."}, "notes": ["The gradients are for atoms at rest. Vzz is the tensor's principal value of largest size. A coupling is the size of eQVzz/h, for the isotope's tabulated quadrupole moment Q (Stone, IAEA, INDC(NDS)-0833, 2021). A site's number counts its element's sites in the structure's order.", "Spin–orbit coupling is left out, which can move the gradients at and beside Pb. In our tests it moved some heavy elements' by next to nothing, and Bi's in Bi₂Se₃ by over half.", "We haven't compared a gradient at Pb with measurement, so the known error doesn't cover it.", "Our tests had no ²H, and no ¹⁴N in a molecule. Where water or a CH₃, NH₃ or NH₄ group turns, a measured coupling is an average, and can be far smaller.", "The remaining notes are on the crystal's structure and ground state.", "Without spin–orbit coupling, the gap in r²SCAN+rVV10 of a halide of Tl or Pb is typically about 10% too narrow."], "caution": "Some of these results are doubtful; see the notes after them.", "structure": {"cell": {"a": 18.431, "b": 11.809, "c": 7.31, "beta": 111.96}, "sites": [["N", "8f", 0.0743, 0.2886, 0.3972], ["H", "8f", 0.0653, 0.3234, 0.8829], ["H", "8f", 0.1588, 0.137, 0.7072], ["H", "8f", 0.178, 0.4288, 0.1065], ["H", "8f", 0.1772, 0.12, 0.4886], ["H", "8f", 0.2426, 0.3864, 0.7334], ["H", "8f", 0.2464, 0.191, 0.694], ["Pb", "4e", 0, 0.1024, 0.25], ["C", "8f", 0.036, 0.4024, 0.8228], ["C", "8f", 0.0383, 0.3883, 0.3268], ["C", "8f", 0.0743, 0.4937, 0.3995], ["C", "8f", 0.1455, 0.2887, 0.5381], ["C", "8f", 0.1492, 0.4916, 0.5489], ["C", "8f", 0.1842, 0.1779, 0.6105], ["C", "8f", 0.1846, 0.3901, 0.6186], ["Br", "8f", 0.0997, 0.106, 0.009]], "relaxed_in": "r²SCAN+rVV10", "starting_structure": "a measured one from the Crystallography Open Database"}, "values": {"sites": {"N": {"Vzz_1e21_V_per_m2": -6.81, "asymmetry": 0.04, "isotope": "14N", "quadrupole_coupling_size_MHz": 3.37, "highest_NQR_line_MHz": 2.56}, "H1": {"Vzz_1e21_V_per_m2": 2.73, "asymmetry": 0.07, "isotope": "2H", "quadrupole_coupling_size_MHz": 0.189, "highest_NQR_line_MHz": 0.145}, "H2": {"Vzz_1e21_V_per_m2": 2.66, "asymmetry": 0.03, "isotope": "2H", "quadrupole_coupling_size_MHz": 0.184, "highest_NQR_line_MHz": 0.139}, "H3": {"Vzz_1e21_V_per_m2": 2.87, "asymmetry": 0.04, "isotope": "2H", "quadrupole_coupling_size_MHz": 0.198, "highest_NQR_line_MHz": 0.151}, "H4": {"Vzz_1e21_V_per_m2": 2.75, "asymmetry": 0.04, "isotope": "2H", "quadrupole_coupling_size_MHz": 0.19, "highest_NQR_line_MHz": 0.144}, "H5": {"Vzz_1e21_V_per_m2": 2.73, "asymmetry": 0.07, "isotope": "2H", "quadrupole_coupling_size_MHz": 0.189, "highest_NQR_line_MHz": 0.145}, "H6": {"Vzz_1e21_V_per_m2": 2.82, "asymmetry": 0.05, "isotope": "2H", "quadrupole_coupling_size_MHz": 0.195, "highest_NQR_line_MHz": 0.149}, "Pb": {"Vzz_1e21_V_per_m2": 20.4, "asymmetry": 0.13}, "C1": {"Vzz_1e21_V_per_m2": 3.07, "asymmetry": 0.4}, "C2": {"Vzz_1e21_V_per_m2": -2.12, "asymmetry": 0.98}, "C3": {"Vzz_1e21_V_per_m2": 2.81, "asymmetry": 0.17}, "C4": {"Vzz_1e21_V_per_m2": 3.33, "asymmetry": 0.59}, "C5": {"Vzz_1e21_V_per_m2": 3.77, "asymmetry": 0.22}, "C6": {"Vzz_1e21_V_per_m2": 0.87, "asymmetry": 0.13}, "C7": {"Vzz_1e21_V_per_m2": 2.92, "asymmetry": 0.24}, "Br": {"Vzz_1e21_V_per_m2": -11.0, "asymmetry": 0.62, "Vzz_axis": "at 31° to the line to its nearest atom, an H", "isotope": "79Br", "quadrupole_coupling_size_MHz": 82.3, "highest_NQR_line_MHz": 43.7}}}, "ground_state": {"method": "r²SCAN+rVV10", "program": "dft", "energy_above_hull_meV_per_atom": 142, "magnetic_order": "none"}, "notes_on_the_results": {"notes": ["By Löwdin's projections, Br's p orbital along the axis of Vzz holds 1.93 electrons, and the two across it 1.81 each on average. These counts move charge from anions to cations, so they compare only between sites with like neighbours, and to about 0.03 electron. In our tests an imbalance of under 0.2 electron followed the gradient poorly.", "Where the asymmetry is near 1, Vzz's sign and axis say little."]}, "run_times": {"this_property": ["r²SCAN+rVV10 single point with electric field gradients (62 atoms, 60 k-points): 29 s on 16 vCPUs (AMD EPYC).", "r²SCAN+rVV10 single point (62 atoms, 60 k-points): 32 s on 16 vCPUs (AMD EPYC).", "Together these used 16 vCPU-minutes."]}}